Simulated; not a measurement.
{"formula": "Sc2NbRh5B2", "space_group": "P4/mbm", "property": "relaxed structure and formation energy", "method": {"name": "r²SCAN", "program": "dft", "known_error": "On alloys and other crystals with few anions or none in our tests, it missed measured formation enthalpies by 0.05 eV per atom and volumes by 1.5% on average. Its competing phases and elements may have used any of our builds. Put on one zero, their energies agreed within 0.13 meV per atom in nine of ten, but about one magnetic run in fifty ended in another state."}, "notes": ["A learned potential took the relaxation's first steps, and DFT finished it. No distortion of lower symmetry was looked for, except any that an order of spins or orbitals brings, so the crystal may be unstable against one.", "The hull is built from a list of measured and predicted phases of these elements, in the same method. Most of those were relaxed by a learned potential and then loosely by DFT, which in a few left the potential's cell as it was.", "In our tests the cohesive energies of 22 transition metals missed by 0.4 eV per atom on average, and a compound carries its elements' errors in proportion.", "The states at the Fermi level are averaged over about 0.1 eV.", "A label such as Rh1 counts that element's sites, in the structure's order.", "Our list of phases has no other structure of this formula, so none was compared."], "structure": {"cell": {"a": 9.239, "c": 3.215}, "sites": [["Sc", "4g", 0.1737, 0.6737, 0], ["Nb", "2a", 0, 0, 0], ["Rh", "2c", 0, 0.5, 0.5], ["Rh", "8j", 0.0717, 0.2184, 0.5], ["B", "4g", 0.3793, 0.8793, 0]], "relaxed_in": "r²SCAN", "before_relaxation": {"source": "a calculated one from the Alexandria database", "space_group": "P4/mbm", "cell": {"a": 9.35, "c": 3.21}, "sites": [["Sc", "4g", 0.1742, 0.6742, 0], ["Nb", "2a", 0, 0, 0], ["Rh", "2c", 0, 0.5, 0.5], ["Rh", "8j", 0.072, 0.2191, 0.5], ["B", "4g", 0.38, 0.88, 0]]}}, "values": {"formation_energy_eV_per_atom": -0.812, "energy_above_hull_meV_per_atom": 39, "cohesive_energy_eV_per_atom": 6.22, "band_gap_eV": 0.0, "states_at_fermi_level_per_eV_per_atom": 0.35, "unenhanced_sommerfeld_coefficient_mJ_per_K2_per_mol_of_atoms": 0.82, "density_g_per_cm3": 8.7, "volume_Å3_per_atom": 13.72, "magnetic_order": "none", "dimensions_of_bonding": 3, "is_polar": false, "nearest_neighbours_Å": {"Rh–B": 2.24, "Nb–Rh": 2.66, "Sc–B": 2.69}, "neighbours": {"Sc": "3 B (1 at 2.69 and 2 at 2.76 Å), 10 Rh (2 at 2.78, 4 at 2.88 and 4 at 2.95 Å), 2 Sc at 3.22 Å and 2 Nb at 3.42 Å", "Nb": "8 Rh at 2.66 Å, 2 Nb at 3.22 Å and 4 Sc at 3.42 Å", "Rh1": "4 B at 2.25 Å, 4 Rh at 2.68 Å and 4 Sc at 2.78 Å", "Rh2": "2 B at 2.24 Å (92° apart), 2 Nb at 2.66 Å, 4 Rh (1 at 2.68, 1 at 2.74 and 2 at 3.00 Å) and 4 Sc (2 at 2.88 and 2 at 2.95 Å)", "B": "6 Rh (4 at 2.24 and 2 at 2.25 Å) and 3 Sc (1 at 2.69 and 2 at 2.76 Å)"}, "lowest_mixture_of_other_formulas": [{"formula": "Sc3Rh5B2", "space_group": "P4/mbm", "share_of_atoms": 0.4, "formation_energy_eV_per_atom": -0.943, "structure_is_from": "the Materials Project"}, {"formula": "Sc2Rh6B", "space_group": "Fm-3m", "share_of_atoms": 0.36, "formation_energy_eV_per_atom": -0.808, "structure_is_from": "OQMD"}, {"formula": "NbB", "space_group": "Cmcm", "share_of_atoms": 0.16, "formation_energy_eV_per_atom": -0.851, "structure_is_from": "the Materials Project"}, {"formula": "NbRh3", "space_group": "P6_3/mmc", "share_of_atoms": 0.08, "formation_energy_eV_per_atom": -0.582, "structure_is_from": "the Materials Project"}], "energy_above_that_mixture_meV_per_atom": 39}, "notes_on_the_results": {"notes": ["The formation energy is relative to hcp Sc (ferromagnetic in r²SCAN, unlike the real metal; the moments lower that metal by about 40 meV per Sc atom), bcc Nb, fcc Rh and α-rhombohedral B.", "No lower state came from starting with parallel or opposed spins."]}, "run_times": {"relaxation_and_ground_state": ["The learned potential PET-MAD, first guess at the structure, which DFT may not use (20 atoms): 13 s on 4 vCPUs (AMD EPYC).", "r²SCAN single point, 6 runs (20 atoms): from 18 s (112 k-points, light settings) to 45 s (112 k-points, spin-polarised, light settings) on 4 vCPUs (Intel Xeon), summing to 3.3 min.", "r²SCAN single point, 5 runs: from 14 s (20 atoms, 324 k-points) to 51 s (40 atoms, 56 k-points, spin-polarised, light settings) on 16 vCPUs (Intel Xeon), summing to 2.4 min.", "r²SCAN relaxation (20 atoms, 144 k-points, 6 steps): 25 s on 16 vCPUs (Intel Xeon).", "r²SCAN single point with band energies (20 atoms, 162 k-points, bands at 108 k-points): 31 s on 16 vCPUs (Intel Xeon).", "Together these used 68 vCPU-minutes."]}}